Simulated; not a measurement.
{"formula": "YAgGa2Al", "space_group": "I-4m2", "property": "plasma frequency and Fermi velocity", "method": {"name": "r²SCAN", "program": "The DFT code and BoltzTraP2 26.3.1", "known_error": "In our tests on 28 metals, its plasma frequencies missed the measured ones by 13% in the median and were mostly too high, most of all in the magnets Fe and FeSn, at 1.7 and 2.6 times the measured."}, "notes": ["BoltzTraP2 interpolated the bands from 187 irreducible k-points. The sums over the Fermi surface are at 300 K, without spin–orbit coupling. The plasma frequency is Drude's, unscreened. All electrons are taken to have one mean free path λ, which isn't calculated. Correlations that make electrons heavier are left out."], "values": {"plasma_frequency_eV": 4.27, "rms_fermi_velocity_1e5_m_per_s": 8.32, "resistivity_times_mean_free_path_1e-16_ohm_m2": 23.5, "lowest_plasma_frequency_eV": 3.31, "highest_plasma_frequency_eV": 4.68, "resistivity_times_mean_free_path_along_best_axis_1e-16_ohm_m2": 20.8, "resistivity_times_mean_free_path_along_worst_axis_1e-16_ohm_m2": 32.2}, "structure": {"cell": {"a": 4.135, "c": 11.076}, "sites": [["Y", "2a", 0, 0, 0], ["Ag", "2c", 0, 0.5, 0.25], ["Ga", "4e", 0, 0, 0.3917], ["Al", "2d", 0, 0.5, 0.75]], "relaxed_in": "r²SCAN", "starting_structure": "a calculated one from the Alexandria database"}, "ground_state": {"method": "r²SCAN", "program": "dft", "energy_above_hull_meV_per_atom": 0, "magnetic_order": "none"}, "notes_on_the_results": {"notes": ["The plasma frequency is 4.68 eV in the ab plane and 3.31 along c, with a root mean square of 4.27. On their own k-mesh, these sums have 0.19 states per eV and atom at the Fermi level.", "The resistivity times λ is 20.8 × 10⁻¹⁶ Ω m² in the ab plane and 32.2 along c, with a harmonic mean of 23.5."]}, "run_times": {"this_property": ["r²SCAN single point with band energies, 3 runs (5 atoms, 512 k-points): from 15 s (bands at 89 k-points) to 21 s (bands at 320 k-points) on 4 vCPUs (AMD EPYC), summing to 52 s.", "BoltzTraP2, band interpolation and Boltzmann transport, 2 runs (5 atoms, 2 bands): 7 s (89 irreducible k-points) and 7 s (187 irreducible k-points) on 4 vCPUs (Intel Xeon).", "Together these used 4.4 vCPU-minutes."]}}